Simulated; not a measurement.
{"formula": "Sr3Cr2O8", "space_group": "P1", "property": "magnetic ordering temperature, exchange couplings and magnons", "method": {"name": "r²SCAN+U (U = 1 eV on Cr) fit to collinear orders' energies, with a classical Monte Carlo", "program": "The DFT code and UppASD 6.0.2", "known_error": "On oxides and fluorides with a U it was mostly too low, and came within a quarter of the measured ordering temperature for 7 of 9 in our first test but only 1 of 11 in a second, where it gave 0.1 to 2 times the measured one, and it was far too high for a ferromagnetic iodide."}, "notes": ["The couplings are from the energies of collinear orders, with the relaxed crystal held. 28 runs were made, in cells of up to 26 atoms. The k-meshes have 60 to 120 points.", "The Curie–Weiss temperature is much rougher than an ordering temperature, and can have the wrong sign where couplings compete.", "A coupling's neighbours are the number of such pairs that an atom of its first site has, on average.", "With the same couplings, quantum spins S would have mean-field and Curie–Weiss temperatures (S + 1)/S times as large as these classical ones.", "With a U the couplings and magnons may still be too strong. Classical spins order too low, which can hide that in the temperature.", "An element's sites are numbered as they come in the structure.", "The remaining notes are on the crystal's structure and ground state.", "r²SCAN+U can choose the wrong magnetic order, or give one to a crystal that really has none."], "values": {"curie_temperature_K": 21, "mean_field_temperature_K": 38, "curie_weiss_temperature_K": 38, "model_keeps_the_order": true, "magnon_bandwidth_meV": 35, "spin_wave_stiffness_meV_Å2": 47, "exchange_stiffness_pJ_per_m": 0.21, "mean_spins_with_what_they_induce_μB": {"Cr1": 1.0, "Cr2": 1.0}, "chief_couplings": [{"pair": "Cr1–Cr2", "distance_Å": 3.8, "neighbours": 1, "J_meV": 5.43}, {"pair": "Cr1–Cr2", "distance_Å": 4.34, "neighbours": 1, "J_meV": 0.8}, {"pair": "Cr1–Cr2", "distance_Å": 4.34, "neighbours": 1, "J_meV": 0.58}, {"pair": "Cr1–Cr2", "distance_Å": 4.34, "neighbours": 1, "J_meV": 0.28}, {"pair": "Cr1–Cr2", "distance_Å": 6.74, "neighbours": 2, "J_meV": 0.05}, {"pair": "Cr1–Cr2", "distance_Å": 7.04, "neighbours": 1, "J_meV": 0.42}, {"pair": "Cr1–Cr1", "distance_Å": 5.56, "neighbours": 2, "J_meV": 0.95}, {"pair": "Cr1–Cr1", "distance_Å": 5.56, "neighbours": 2, "J_meV": 0.14}, {"pair": "Cr1–Cr1", "distance_Å": 5.56, "neighbours": 2, "J_meV": -0.11}, {"pair": "Cr2–Cr2", "distance_Å": 5.56, "neighbours": 2, "J_meV": 0.83}, {"pair": "Cr2–Cr2", "distance_Å": 5.56, "neighbours": 2, "J_meV": 0.28}]}, "structure": {"cell": {"a": 5.562, "b": 5.563, "c": 7.449, "alpha": 67.98, "beta": 68.14, "gamma": 59.99}, "sites": [["Sr", "1a", 0, 0, 0], ["Sr", "1a", 0.168, 0.2017, 0.3907], ["Sr", "1a", 0.7625, 0.7949, 0.6095], ["Cr", "1a", 0.3717, 0.4036, 0.7832], ["Cr", "1a", 0.5597, 0.5928, 0.217], ["O", "1a", 0.2244, 0.7652, 0.6968], ["O", "1a", 0.2008, 0.715, 0.3129], ["O", "1a", 0.2476, 0.3165, 0.0303], ["O", "1a", 0.2572, 0.2562, 0.6866], ["O", "1a", 0.5976, 0.6768, 0.9698], ["O", "1a", 0.693, 0.7402, 0.2971], ["O", "1a", 0.7315, 0.2824, 0.7018], ["O", "1a", 0.712, 0.2322, 0.3054]], "relaxed_in": "r²SCAN+U (U = 1 eV on Cr)", "starting_structure": "a calculated one from the Alexandria database"}, "ground_state": {"method": "r²SCAN+U", "program": "dft", "energy_above_hull_meV_per_atom": 0, "magnetic_order": "ferromagnetic"}, "notes_on_the_results": {"notes": ["They are fitted to E = −Σ J e·e over pairs of unit vectors, so a positive J favours parallel spins. There are 16 couplings, out to 7.4 Å, which take in those of longer bonds. Of the couplings, 4 are too small to tell from none, and taken as none. The fit has no separate term for 9 bonds within that reach, the shortest at 6.74 Å, so their couplings are either missing or taken in by others. The fit misses the energies by 0.05 meV per spin, where those energies span 8.7 meV per spin.", "All of one atom's couplings add up to: Cr1 +9.59, Cr2 +9.84 meV.", "In the model this order is stable against every small turn, so no spiral, canting or other order lies lower.", "The magnons are from linear spin-wave theory without anisotropy. Their stiffness is the geometric mean of three principal values that run from 18 to 88 meV Å².", "The remaining notes are on the crystal's structure and ground state.", "In our tests on oxides of tetravalent or pentavalent Cr, so narrow a gap in r²SCAN with a U was typically a quarter of HSE06's. So it may be several times too narrow, though the only one that we could set against measurement was too wide."]}, "run_times": {"this_property": ["r²SCAN+U single point, 28 runs (spin-polarised): from 16 s (13 atoms, 120 k-points) to 45 s (26 atoms, 60 k-points) on 16 vCPUs (AMD EPYC), summing to 15 min.", "UppASD, classical Heisenberg Monte Carlo temperature scan with the model's ground state and spin waves (2 spins and 12 couplings per cell, supercells of some thousands of spins): 26 s on 16 vCPUs (AMD EPYC).", "Together these used 4.2 vCPU-hours."]}}